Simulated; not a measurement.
{"formula": "Na2Cu(SeO4)2", "space_group": "P-1", "property": "magnetic ordering temperature, exchange couplings and magnons", "method": {"name": "r²SCAN+U (U = 3 eV on Cu) fit to collinear orders' energies, with a classical Monte Carlo", "program": "The DFT code and UppASD 6.0.2", "known_error": "Our tests had too few crystals with such spins to give its error."}, "notes": ["These values belong to the calculated collinear order, which may well not be the real one, and another order would have others.", "The couplings are from the energies of collinear orders, with the relaxed crystal held. 14 runs were made, in cells of up to 26 atoms. The k-meshes have 30 to 36 points.", "Without a U, this fit gave KCuF₃ five times its measured temperature, so with spins on Cu its temperatures may be far too high.", "The model leaves out anisotropy, which can hold a collinear order against a small gain.", "The Curie–Weiss temperature is much rougher than an ordering temperature, and can have the wrong sign where couplings compete.", "A coupling's neighbours are the number of such pairs that an atom of its first site has, on average.", "With the same couplings, quantum spins S would have mean-field and Curie–Weiss temperatures (S + 1)/S times as large as these classical ones.", "With a U the couplings and magnons may still be too strong. Classical spins order too low, which can hide that in the temperature.", "The remaining notes are on the crystal's structure and ground state.", "In our tests on ten oxides and oxychlorides of divalent Cu, the gap in r²SCAN with a U missed measured ones by 0.4 eV on average, and was from 1.0 too narrow to 0.4 too wide.", "r²SCAN+U can choose the wrong magnetic order, or give one to a crystal that really has none."], "caution": "Some of these results are doubtful; see the notes after them.", "values": {"curie_temperature_K": null, "mean_field_temperature_K": null, "curie_weiss_temperature_K": 3.3, "model_keeps_the_order": false, "magnon_bandwidth_meV": null, "mean_spins_with_what_they_induce_μB": {"Cu": 1.0}, "chief_couplings": [{"pair": "Cu–Cu", "distance_Å": 4.84, "neighbours": 2, "J_meV": 0.46}, {"pair": "Cu–Cu", "distance_Å": 5.9, "neighbours": 2, "J_meV": -0.03}, {"pair": "Cu–Cu", "distance_Å": 6.35, "neighbours": 2, "J_meV": 0.0}, {"pair": "Cu–Cu", "distance_Å": 7.14, "neighbours": 2, "J_meV": 0.0}, {"pair": "Cu–Cu", "distance_Å": 7.86, "neighbours": 2, "J_meV": 0.0}, {"pair": "Cu–Cu", "distance_Å": 8.28, "neighbours": 2, "J_meV": 0.0}, {"pair": "Cu–Cu", "distance_Å": 8.55, "neighbours": 2, "J_meV": 0.0}]}, "structure": {"cell": {"a": 4.843, "b": 5.904, "c": 7.139, "alpha": 73.47, "beta": 85.2, "gamma": 71.64}, "sites": [["Na", "2i", 0.2971, 0.2685, 0.3168], ["Cu", "1a", 0, 0, 0], ["Se", "2i", 0.3841, 0.3107, 0.789], ["O", "2i", 0.2269, 0.6027, 0.6855], ["O", "2i", 0.2329, 0.2128, 0.0046], ["O", "2i", 0.2776, 0.7057, 0.1602], ["O", "2i", 0.3757, 0.1305, 0.6554]], "relaxed_in": "r²SCAN+U (U = 3 eV on Cu)", "starting_structure": "a calculated one from the Open Quantum Materials Database"}, "ground_state": {"method": "r²SCAN+U", "program": "dft", "energy_above_hull_meV_per_atom": 0, "magnetic_order": "ferromagnetic", "kind_of_order_is_decided_in_this_method": false}, "notes_on_the_results": {"notes": ["They are fitted to E = −Σ J e·e over pairs of unit vectors, so a positive J favours parallel spins. There are 7 couplings, out to 8.5 Å, which take in those of longer bonds. They have as many terms as there are energies, so nothing tests the fit. One of the orders lies 0.07 meV per spin below the calculated order.", "All of one atom's couplings add up to: Cu +0.85 meV.", "Cooled in UppASD, the model ends in another collinear order, 0.07 meV per spin below this order. That gain is 14.7% of the cooled state's energy. In that state the Cu–Cu pairs at 5.90 Å that are parallel in this order have a mean cosine of −1.00, and the Cu–Cu pairs at 7.86 Å that are parallel in this order have a mean cosine of −1.00.", "In a classical Monte Carlo (UppASD) the cooled state orders at 1.2 K, against 3.9 K in mean field. Since that state isn't the collinear order that was calculated, neither of its temperatures is given as a value. In one direction its order has next to no stiffness, since its layers or chains are hardly coupled or since couplings cancel, and a lone layer or chain of such spins never quite orders. So the Monte Carlo's figure is only an estimate: the temperature at which the order spreads across the finite sample that was simulated, or across one of its layers. Whether and where the real crystal orders would depend on its anisotropy and on quantum fluctuations, which are left out.", "The remaining notes are on the crystal's structure and ground state.", "The magnetic order is undecided, since the lowest states are too close to rank with confidence.", "The gap depends on the order: in r²SCAN+U and on the same k-points, another state, with opposed spins and no net moment, has a gap that is 0.06 eV wider."]}, "run_times": {"this_property": ["r²SCAN+U single point, 14 runs (26 atoms, spin-polarised): from 10 s (30 k-points) to 51 s (36 k-points) on 16 vCPUs (Intel Xeon), summing to 5.0 min.", "UppASD, classical Heisenberg Monte Carlo temperature scan with the model's ground state (1 spin and 7 couplings per cell, supercells of some thousands of spins): 20 s on 16 vCPUs (Intel Xeon).", "Together these used 85 vCPU-minutes."]}}